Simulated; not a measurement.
{"formula": "RbAg3S2", "space_group": "C2/m", "property": "Seebeck coefficient against doping and temperature", "of": {"carriers": "electrons"}, "method": {"name": "Boltzmann equation at a constant relaxation time, on HSE06's bands with spin–orbit coupling, as our own script fitted them to its levels and r²SCAN's", "program": "The DFT code and BoltzTraP2 26.3.1", "known_error": "In our tests on 16 doped crystals with gaps under 1 eV in r²SCAN, it missed 66 measured coefficients by 20 μV/K in the median, and nine in ten by under 70. Our checks add no k-points between the lines that a note describes, so a value can occasionally be off by several times what they show, above all where many bands cross near an edge, as in a supercell."}, "notes": ["Each mass is that of one parabolic band with as many electrons and the same conductivity or Seebeck coefficient.", "The values without an axis are for grains of all orientations side by side. In so low a symmetry the axes are the conductivity's principal ones, which are found anew at each doping and temperature.", "While one sign of carrier conducts, the coefficient depends on how the relaxation time changes with energy, and not on its length. The second set of values has scattering in proportion to the density of states, which in doped crystals missed measurements by more, nearly always falling short, and sometimes had the wrong sign.", "The highest power factor is sought among the dopings of 10¹⁷ to 10²¹ per cm³ that give the coefficient the carriers' own sign, and leave the Fermi level within 0.5 eV of the gap.", "Doping only moves the Fermi level in the static crystal's bands, which is crude at 10²¹ per cm³. Phonon drag and polarons are left out, and whether the crystal can be so doped or so heated isn't calculated.", "The remaining notes are on the crystal's structure and ground state.", "r²SCAN puts Cu's and Ag's filled d levels too high, so such a compound's gap is typically 0.6 to 1.1 eV too narrow, and can close."], "caution": "The crystal's structure or ground state is in some doubt; see the notes after the results.", "values": {"net_doping_per_cm3": [1e+18, 1e+19, 1e+20, 1e+21], "seebeck_coefficient_microvolt_per_K": {"300 K": [-326, -147, -43, null], "600 K": [-421, -230, -84, null], "900 K": [null, -285, -120, null]}, "seebeck_coefficient_with_scattering_by_density_of_states_microvolt_per_K": {"300 K": [-276, -102, -18, null], "600 K": [-363, -174, -39, null], "900 K": [null, null, -63, null]}, "seebeck_coefficient_by_axis_microvolt_per_K": {"best conducting": {"300 K": [-328, -149, -45, null], "600 K": [-425, -234, -88, null], "900 K": [null, -290, -125, null]}, "second": {"300 K": [-324, -145, -42, null], "600 K": [-418, -227, -82, null], "900 K": [null, -282, -118, null]}, "third": {"300 K": [-325, -146, -41, null], "600 K": [-418, -228, -81, null], "900 K": [null, -281, -116, null]}}, "conductivity_over_relaxation_time_1e18_per_ohm_m_s": {"300 K": [0.098, 0.94, 7.5, null], "600 K": [0.089, 0.87, 7.3, null], "900 K": [0.081, 0.8, 6.9, null]}, "conductivity_over_relaxation_time_by_axis_1e18_per_ohm_m_s": {"best conducting": {"300 K": [0.11, 1.0, 9.0, null], "600 K": [0.1, 0.99, 8.7, null], "900 K": [0.094, 0.93, 8.3, null]}, "second": {"300 K": [0.096, 0.91, 7.0, null], "600 K": [0.085, 0.82, 6.7, null], "900 K": [0.077, 0.75, 6.3, null]}, "third": {"300 K": [0.09, 0.86, 6.7, null], "600 K": [0.081, 0.79, 6.4, null], "900 K": [null, 0.71, 6.0, null]}}, "undoped_seebeck_coefficient_microvolt_per_K": {"600 K": null, "900 K": null}, "undoped_seebeck_coefficient_with_scattering_by_density_of_states_microvolt_per_K": {"600 K": null, "900 K": null}, "undoped_seebeck_coefficient_by_axis_microvolt_per_K": {"best conducting": {"600 K": null, "900 K": null}, "second": {"600 K": null, "900 K": null}, "third": {"600 K": null, "900 K": null}}, "undoped_conductivity_over_relaxation_time_1e18_per_ohm_m_s": {"600 K": null, "900 K": null}, "undoped_conductivity_over_relaxation_time_by_axis_1e18_per_ohm_m_s": {"best conducting": {"600 K": null, "900 K": null}, "second": {"600 K": null, "900 K": null}, "third": {"600 K": null, "900 K": null}}, "undoped_carriers_of_each_sign_per_cm3": {"600 K": 670000000000000.0, "900 K": 5.4e+16}, "fermi_level_above_the_conduction_band_bottom_eV": {"300 K": [-0.03, 0.05, 0.24, null], "600 K": [-0.12, 0.01, 0.23, null], "900 K": [-0.24, -0.05, 0.21, null]}, "conductivity_mass_in_electron_masses": {"300 K": [0.29, 0.3, 0.37, null], "600 K": [0.32, 0.33, 0.39, null], "900 K": [0.35, 0.35, 0.41, null]}, "seebeck_mass_in_electron_masses": {"300 K": [0.27, 0.27, 0.31, null], "600 K": [0.28, 0.29, 0.32, null], "900 K": [null, 0.3, 0.32, null]}, "highest_power_factor_over_relaxation_time_1e10_W_per_m_K2_s": {"300 K": 2.0, "600 K": 5.7, "900 K": null}, "doping_at_that_power_factor_per_cm3": {"300 K": 1e+19, "600 K": 4e+19, "900 K": null}, "seebeck_coefficient_at_that_power_factor_microvolt_per_K": {"300 K": -134, "600 K": -135, "900 K": null}, "gap_of_these_bands_eV": 1.15}, "structure": {"cell": {"a": 16.073, "b": 4.298, "c": 8.858, "beta": 114.34}, "sites": [["Rb", "4i", 0.1329, 0, 0.0414], ["Ag", "4i", 0.0604, 0, 0.4054], ["Ag", "4i", 0.3111, 0, 0.5865], ["Ag", "4i", 0.4025, 0, 0.3493], ["S", "4i", 0.1967, 0, 0.704], ["S", "4i", 0.4805, 0, 0.773]], "relaxed_in": "r²SCAN", "starting_structure": "a calculated one from the Materials Project"}, "ground_state": {"method": "r²SCAN", "program": "dft", "energy_above_hull_meV_per_atom": 9, "magnetic_order": "none"}, "notes_on_the_results": {"notes": ["The bands are r²SCAN's, corrected by a fit to HSE06's own levels at 37 k-points. Near the edges the fit misses a point that is left out of it by about 5 meV, on average.", "The bands have a gap of 1.15 eV, against a gap of 0.58 eV in r²SCAN with spin–orbit coupling.", "Within 0.3 eV of their bottom, the conduction bands have minima at Γ (one valley).", "The sums count the calculated bands' states within 1.2 eV of the band edges, with BoltzTraP2's limit on the Fermi function's argument (fd._FD_XMAX) set to 60. For the second set, our script finds the mean squared velocity at each energy in bins of 0.005 meV, on up to eight randomly shifted k-meshes.", "BoltzTraP2 interpolated the bands from 2,589 k-points that symmetry leaves distinct, and misses further points near the edges by about 1 meV. The crystal's lattice planes lie up to 8.1 Å apart, so each k-point near a band edge was put on a line of 16 across the zone, at right angles to those planes. As a check, the sums were repeated with lines of half as many, and with a Fourier series that is smoother from one line to the next, each time with other random shifts. That changes the given tables of Seebeck coefficients and conductivities by 5% or less, with a coefficient's size taken as at least 86 μV/K and at most 500. Any that it changes by over 5%, or doesn't give, is null, as is an axis's coefficient wherever its conductivity is. So is any mass or power factor that rests on one, or itself changes by over 10%, or whose best doping isn't settled.", "The undoped values hang on the gap, and the coefficient above all on the assumption that electrons and holes have the same relaxation time. At 600 and 900 K they hold only for a perfect crystal, since a real one's defects can outnumber so few carriers. At 300 K so few carriers cross the gap that they aren't given.", "A Seebeck coefficient is also null where the Fermi level would lie over 0.5 eV beyond the gap, which wasn't calculated.", "The remaining notes are on the crystal's structure and ground state.", "Another structure of this formula, one from OQMD in space group P-3m1, lies 6 meV per atom below the crystal."]}, "run_times": {"this_property": ["r²SCAN+SOC single point with band energies, 9 runs (12 atoms, 80 k-points): from 12 s (bands at 5 k-points) to 43 s (bands at 69 k-points) on 16 vCPUs (AMD EPYC), summing to 4.7 min.", "Gaussian-process model of a hybrid's correction to the bands, 3 runs: 2 s each on 4 vCPUs (AMD EPYC), summing to 6 s.", "HSE06+SOC single point with band energies, 3 runs (12 atoms, 16 k-points, light settings): from 1.8 min (bands at 9 k-points) to 1.9 min (bands at 12 k-points) on 16 vCPUs (AMD EPYC), summing to 5.5 min.", "r²SCAN+SOC single point with band energies, 22 runs (12 atoms, 80 k-points): from 39 s (bands at 100 k-points) to 4.2 min (bands at 101 k-points) on 16 vCPUs (Intel Xeon), summing to 32 min.", "BoltzTraP2, band interpolation and Boltzmann transport, 3 runs (12 atoms, 9 bands): from 15 s (1,305 irreducible k-points) to 45 s (2,589 irreducible k-points) on 4 vCPUs (Intel Xeon), summing to 88 s.", "BoltzTraP2, band interpolation and search for valleys (12 atoms, 9 bands, 375 irreducible k-points): 4 s on 4 vCPUs (Intel Xeon).", "Together these used 11 vCPU-hours."]}}